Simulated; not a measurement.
{"formula": "V2CoRh", "space_group": "P4/mmm", "property": "magnetocrystalline anisotropy and orbital moments", "method": {"name": "r²SCAN with spin–orbit coupling, in the projected form, by second variation, summed by tetrahedra", "program": "dft", "known_error": "On 20 ferromagnetic metals in our tests, given their measured structures and orders, it had the measured easy direction for 16 and the anisotropy constant within a factor of two for 10, but another order can reverse its sign. r²SCAN has no unique form for spins that can tilt. On 60 random magnets with small cells, in the DFT code but with smearing, older PAW data and coarser k-meshes, the spin–orbit part in its multicollinear form, which we trust less, differed from the projected form's by a median of 21%, and had the other sign for 6. In the projected form, second variation came within 10% of self-consistent runs for 56 of the 58 of those that had both."}, "notes": ["In the calculated order, spins are opposed in all of the Co–Co pairs at 2.70 Å and in none at 3.82 Å. The real crystal's pattern can be another.", "The anisotropy is for 0 K, and includes the dipolar energy. We haven't tested the orbital moments against measurements.", "The remaining notes are on the crystal's structure and ground state.", "r²SCAN puts the magnetic metals Cr, Fe and Co too low in energy beside many of their compounds, so one that has been made can seem unstable, most of all where that element is among its competing phases.", "r²SCAN can give a metal moments that are too large, or that the real one lacks, and can choose the wrong order."], "structure": {"cell": {"a": 2.704, "c": 6.916}, "sites": [["V", "2g", 0, 0, 0.2363], ["Co", "1c", 0.5, 0.5, 0], ["Rh", "1d", 0.5, 0.5, 0.5]], "relaxed_in": "r²SCAN", "starting_structure": "a calculated one from the Alexandria database"}, "values": {"anisotropy_constant_MJ_per_m3": 0.1, "anisotropy_energy_meV_per_magnetic_atom": 0.032, "easy_axis": "c", "direction_is_clear_of_the_k_point_error": true, "orbital_moments_μB": {"spins along c": {"Co": 0.054, "Rh": 0.005}, "spins along a": {"Co": 0.047, "Rh": 0.013}}}, "ground_state": {"method": "r²SCAN", "program": "dft", "energy_above_hull_meV_per_atom": 79, "magnetic_order": "antiferromagnetic"}, "notes_on_the_results": {"notes": ["Spin–orbit coupling is added to the collinear state by second variation. In r²SCAN the spin moments within atomic spheres are Co ±1.41, Rh ±0.14 μB.", "The easy axis is c. Spins at right angles to it, along a, cost 0.0320 meV per magnetic atom more, so K = 0.101 MJ/m³, to within about 0.012 from the k-points and how they are summed.", "In meV per magnetic atom, the energy along a less that along c is made of +0.0288 from spin–orbit coupling in second variation with smearing, −0.0056 from removing the smearing and +0.0087 from the dipolar fields between the atoms (without a sample's shape). Half the change in each element's spin–orbit energy is V +0.0037, Co +0.0396, Rh −0.0153. That splits what two elements cause together equally between them, and would add up to the first part if second order were exact.", "Orbital moments are means over a site's atoms, projected on orthogonalised (Löwdin) atomic orbitals, in second variation, and positive where parallel to the atom's spin.", "The dipolar part is summed over the spin density of the run without spin–orbit coupling. It leaves out each atom's field on itself, taking an atom to be all the points that lie nearest to it. With touching spheres as the atoms, it would be +0.0074 meV per magnetic atom, in place of +0.0087.", "In its projected form, r²SCAN sees the spin density only along the direction that is being tested, so a tilt of the spins away from that direction has no exchange field.", "The finest k-mesh has 3,456 points. The directions' energies are summed on it by tetrahedra, which have no smearing but converge more slowly with the k-mesh. The density, the spin and orbital moments and the elements' shares have a Gaussian smearing of 0.1 eV. The PAW data and the cutoff, of 561 eV, are the defaults of the DFT code."]}, "run_times": {"this_property": ["r²SCAN single point (8 atoms, 432 k-points, spin-polarised): 22 s on 4 vCPUs (Intel Xeon).", "NumPy and SciPy, dipolar sum over the spin density: 4 s on 4 vCPUs (Intel Xeon).", "r²SCAN single point with force-theorem magnetic anisotropy, continued from the converged state (8 atoms, 432 k-points, 3,456-point k-mesh for the non-self-consistent bands, spin-polarised): 3.0 min on 4 vCPUs (Intel Xeon).", "Together these used 14 vCPU-minutes."]}}